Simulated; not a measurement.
{"formula": "Eu2YbCoC4", "space_group": "C2/m", "property": "electric field gradients and quadrupole couplings", "method": {"name": "r²SCAN", "program": "dft", "known_error": "In our tests on 74 crystals, none a known magnet or with a U, 83 quadrupole couplings lay typically 10% from the measured ones, but small ones can be far off, and in four salts with nearly degenerate d orbitals Fe's Mössbauer splittings were mostly 1.6 to 3 times too large."}, "notes": ["The gradients are for atoms at rest. Vzz is the tensor's principal value of largest size. A coupling is the size of eQVzz/h, for the isotope's tabulated quadrupole moment Q (Stone, IAEA, INDC(NDS)-0833, 2021). A site's number counts its element's sites in the structure's order.", "Spin–orbit coupling is left out, which can move the gradients at and beside Eu and Yb. In our tests it moved some heavy elements' by next to nothing, and Bi's in Bi₂Se₃ by over half.", "We haven't compared a gradient at Eu with measurement, so the known error doesn't cover it.", "The gradients are those of the magnetic state, whose order, uneven filling of the orbitals or slight distortion can give a site a gradient or an asymmetry that the structure's symmetry forbids. Where it makes a site's atoms differ, the largest is given. An NQR line leaves out the hyperfine field of that order, which would split it.", "The remaining notes are on the crystal's structure and ground state.", "r²SCAN can give a metal moments that are too large, or that the real one lacks, and can choose the wrong order."], "caution": "Some of these results are doubtful; see the notes after them.", "structure": {"cell": {"a": 16.503, "b": 3.638, "c": 4.235, "beta": 97.74}, "sites": [["Eu", "4i", 0.1744, 0, 0.7182], ["Yb", "2a", 0, 0, 0], ["Co", "2d", 0, 0.5, 0.5], ["C", "4i", 0.3329, 0, 0.7702], ["C", "4i", 0.4057, 0, 0.6775]], "relaxed_in": "r²SCAN", "starting_structure": "a calculated one from the Open Quantum Materials Database"}, "values": {"sites": {"Eu": {"Vzz_1e21_V_per_m2": -9.07, "asymmetry": 0.76, "isotope": "151Eu", "quadrupole_coupling_size_MHz": 198, "highest_NQR_line_MHz": 54.5}, "Yb": {"Vzz_1e21_V_per_m2": null}, "Co": {"Vzz_1e21_V_per_m2": -12.5, "asymmetry": 0.55, "Vzz_axis": "towards a neighbouring C", "isotope": "59Co", "quadrupole_coupling_size_MHz": 127, "highest_NQR_line_MHz": 26.3}, "C1": {"Vzz_1e21_V_per_m2": -4.24, "asymmetry": 0.12}, "C2": {"Vzz_1e21_V_per_m2": -4.87, "asymmetry": 0.01}}}, "ground_state": {"method": "r²SCAN", "program": "dft", "energy_above_hull_meV_per_atom": 42, "magnetic_order": "antiferromagnetic", "kind_of_order_is_decided_in_this_method": false}, "notes_on_the_results": {"notes": ["In 10²¹ V/m², Vzz comes out as +29.8 (asymmetry 0.04) at Yb. That isn't given as a value, since the f shell may be partly filled, and this calculation can't be relied on for which of its orbitals are filled.", "By Löwdin's projections, Co's d orbitals hold 7.84 electrons, and dxy + dx²−y² − (dxz + dyz)/2 − dz² is +0.29, with z along the axis of Vzz. These counts move charge from anions to cations, so they compare only between sites with like neighbours, and to about 0.03 electron. A positive imbalance makes Vzz more positive, but uneven p orbitals, which aren't counted, often outweigh it.", "At Eu, C1 and C2, a coarser mesh of k-points may change the gradient by up to a quarter, or by 0.04 × 10²¹ V/m² where it is small.", "The remaining notes are on the crystal's structure and ground state.", "r²SCAN puts Eu's filled 4f levels too high, which narrows the gap of a compound of divalent Eu or closes it, and its volume can be 5% too small. It also binds trivalent Eu too weakly, by about 0.6 eV for each Eu atom beyond its usual error, in our test against measurement. r²SCAN binds trivalent Yb too weakly, by about 0.6 eV for each Yb atom beyond its usual error, and divalent YbCl₂ by 0.4, in our tests against measurement. It also puts Yb's filled 4f levels too high, which narrows the gap of a compound of divalent Yb or closes it. r²SCAN puts the magnetic metals Cr, Fe and Co too low in energy beside many of their compounds, so one that has been made can seem unstable, most of all where that element is among its competing phases.", "The magnetic order is undecided, since the lowest states are too close to rank with confidence.", "In its magnetic order, a distortion shifts atoms by up to 0.01 Å, which is averaged out in the structure that is given.", "Spin–orbit coupling takes the ground state's density of states at the Fermi level from 0.58 to 1.02 per eV per atom. So large a change may come from a sharp peak, and is then unreliable."]}, "run_times": {"this_property": ["r²SCAN single point with electric field gradients, with its SCF unconverged, 2 runs (16 atoms, spin-polarised): 7.3 min (378 k-points) and 29 min (792 k-points) on 16 vCPUs.", "r²SCAN single point with electric field gradients, 2 runs (16 atoms, spin-polarised): 13 min (378 k-points) and 14 min (792 k-points) on 32 vCPUs.", "r²SCAN single point, with its SCF unconverged (16 atoms, 400 k-points, spin-polarised): 17 min on 16 vCPUs (Intel Xeon).", "r²SCAN single point (16 atoms, 400 k-points, spin-polarised): 14 min on 32 vCPUs (Intel Xeon).", "Together these used 36 vCPU-hours."]}}